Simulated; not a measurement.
{"formula": "C9H15NO3", "space_group": "P2_1", "property": "relaxed structure and formation energy", "method": {"name": "r²SCAN+rVV10", "program": "dft", "known_error": "On molecular and organic crystals with hydrogen in our tests, none with a Hubbard U, it put 14 formation energies 0.1 eV per atom below their measured enthalpies, and made volumes 5% too small, on average. Its competing phases and elements may have used any of our builds. Put on one zero, their energies agreed within 0.13 meV per atom in nine of ten, but about one magnetic run in fifty ended in another state."}, "notes": ["The hull is built from a list of measured and predicted phases of these elements, in the same method. Most of those were relaxed by a learned potential and then loosely by DFT, which in a few left the potential's cell as it was.", "The formation energy leaves out zero-point energy, which matters with so much hydrogen.", "The cohesive energy is relative to free atoms, and not to free molecules.", "An organic compound can lie far above the hull and still keep, since its bonds change only over high barriers.", "The groups are judged by their atoms' distances, and leave out bonds to metals.", "A label such as C1 counts that element's sites, in the structure's order.", "The formation energy is relative to graphite, H₂ molecules, O₂ molecules and N₂ molecules.", "Our list of phases has no other structure of this formula, so none was compared.", "In a crystal of molecules, the gap in r²SCAN+rVV10 was typically 35 to 45% narrower than by G₀W₀ in our tests."], "caution": "Some of these results are doubtful; see the notes after them.", "values": {"formation_energy_eV_per_atom": -0.287, "energy_above_hull_meV_per_atom": 179, "cohesive_energy_eV_per_atom": 4.49, "band_gap_eV": 4.62, "gap_is_direct": false, "least_direct_gap_eV": 4.66, "density_g_per_cm3": 1.34, "volume_Å3_per_atom": 8.22, "magnetic_order": "none", "covalent_groups_of_non_metals_per_formula_unit": {"C9H15NO3": 1}, "dimensions_of_bonding": 0, "is_polar": true, "nearest_neighbours_Å": {"H–O": 0.99, "C–H": 1.09, "C–N": 1.28, "C–O": 1.42}, "neighbours": {"C1, C3 and C7": "3 H at 1.09 to 1.10 Å and 1 C at 1.48 to 1.52 Å", "C2": "2 O at 1.42 and 1.43 Å and 2 C at 1.51 and 1.52 Å", "C4": "1 H at 1.10 Å, 1 N at 1.47 Å and 2 C at 1.53 Å", "C5 and C8": "1 H at 1.09 Å, 1 O at 1.43 to 1.44 Å and 2 C at 1.51 to 1.53 Å", "C6": "2 H at 1.10 Å (108° apart), 1 O at 1.42 Å and 1 C at 1.53 Å (O–C–C 110°)", "C9": "1 N at 1.28 Å and 2 C at 1.48 and 1.51 Å", "H1, H2, H3, H4, H5, H6, H7, H8, H9, H10, H11, H13, H14 and H15": "1 C at 1.09 to 1.10 Å", "H12": "1 O at 0.99 Å, facing 1 N at 1.76 Å (O–H···N 176°)", "O1 and O2": "2 C at 1.42 to 1.44 Å (106° apart)", "O3": "1 H at 0.99 Å and 1 C at 1.42 Å", "N": "2 C at 1.28 and 1.47 Å (110° apart)"}, "lowest_mixture_of_other_formulas": [{"formula": "CH4", "space_group": "I-43m", "share_of_atoms": 0.268, "formation_energy_eV_per_atom": -0.258, "structure_is_from": "the Materials Project"}, {"formula": "C", "share_of_atoms": 0.268}, {"formula": "NH3·H2O", "space_group": "Pbca", "share_of_atoms": 0.25, "formation_energy_eV_per_atom": -0.675}, {"formula": "H2O", "space_group": "R-3", "share_of_atoms": 0.214, "formation_energy_eV_per_atom": -1.067, "structure_is_from": "the Materials Project"}], "energy_above_that_mixture_meV_per_atom": 179}, "structure": {"cell": {"a": 5.356, "b": 7.733, "c": 11.112, "beta": 90.45}, "sites": [["C", "2a", 0.072, 0, 0.0696], ["C", "2a", 0.1147, 0.5265, 0.8315], ["C", "2a", 0.1918, 0.7143, 0.8157], ["C", "2a", 0.1899, 0.2592, 0.5736], ["C", "2a", 0.2258, 0.4239, 0.6479], ["C", "2a", 0.3183, 0.2769, 0.4521], ["C", "2a", 0.3908, 0.5804, 0.1917], ["C", "2a", 0.4291, 0.3766, 0.7398], ["C", "2a", 0.4452, 0.1826, 0.7271], ["H", "2a", 0.0283, 0.796, 0.801], ["H", "2a", -0.0082, 0.2299, 0.5588], ["H", "2a", 0.1203, 0.8635, 0.0639], ["H", "2a", 0.0066, 0.5419, 1.0163], ["H", "2a", 0.2413, 0.0743, 0.0877], ["H", "2a", 0.1973, 0.622, 0.2047], ["H", "2a", 0.2253, 0.3813, 0.402], ["H", "2a", 0.2903, 0.7591, 0.8961], ["H", "2a", 0.2698, 0.5367, 0.5927], ["H", "2a", 0.3136, 0.7287, 0.7382], ["H", "2a", 0.2939, 0.1565, 0.4011], ["H", "2a", 0.379, 0.9203, 0.573], ["H", "2a", 0.3902, 0.9375, 0.2753], ["H", "2a", 0.4059, 0.4422, 0.2088], ["H", "2a", 0.4377, 0.6063, 0.0978], ["O", "2a", 0.015, 0.4579, 0.7224], ["O", "2a", 0.3313, 0.4226, 0.8553], ["O", "2a", 0.4247, 0.8125, 0.5298], ["N", "2a", 0.3119, 0.1192, 0.6421]], "relaxed_in": "r²SCAN+rVV10", "before_relaxation": {"source": "a measured one from the Crystallography Open Database", "space_group": "P2_1", "cell": {"a": 5.424, "b": 7.937, "c": 11.566, "beta": 90.74}, "sites": [["C", "2a", 0.0153, 0, 0.0727], ["C", "2a", 0.1416, 0.5539, 0.8266], ["C", "2a", 0.1703, 0.7438, 0.8169], ["C", "2a", 0.1976, 0.3057, 0.5703], ["C", "2a", 0.2361, 0.4645, 0.6435], ["C", "2a", 0.3143, 0.322, 0.4525], ["C", "2a", 0.3907, 0.6257, 0.2033], ["C", "2a", 0.4499, 0.4201, 0.7251], ["C", "2a", 0.4532, 0.2282, 0.716], ["H", "2a", 0.0075, 0.7958, 0.8068], ["H", "2a", 0.0172, 0.2823, 0.561], ["H", "2a", 0.0282, 0.8768, 0.0715], ["H", "2a", 0.061, 0.539, 0.9998], ["H", "2a", 0.1803, 0.0491, 0.081], ["H", "2a", 0.2173, 0.657, 0.2122], ["H", "2a", 0.2362, 0.4159, 0.4093], ["H", "2a", 0.249, 0.7875, 0.8875], ["H", "2a", 0.2678, 0.5674, 0.5961], ["H", "2a", 0.2728, 0.7707, 0.7503], ["H", "2a", 0.2878, 0.217, 0.4078], ["H", "2a", 0.363, 0.8618, 0.5994], ["H", "2a", 0.3911, 0.9719, 0.2995], ["H", "2a", 0.4118, 0.5059, 0.2212], ["H", "2a", 0.4408, 0.6469, 0.1235], ["O", "2a", 0.0358, 0.4853, 0.723], ["O", "2a", 0.3787, 0.4739, 0.8376], ["O", "2a", 0.4273, 0.853, 0.534], ["N", "2a", 0.3175, 0.1665, 0.6363]]}}, "measured": ["Measured at 103 K: a = 5.424 Å, b = 7.937 Å, c = 11.566 Å and β = 90.74° (Moriarty et al., Organic letters, 2006; COD 1506072). The relaxed volume is 7.6% smaller. In the measured cell, the relaxed fractional coordinates put the farthest atom 0.77 Å from its measured place."], "notes_on_the_results": {"notes": ["DFT reaches this structure both by itself and after a learned potential has taken the relaxation's first steps. No distortion of lower symmetry was looked for, except any that an order of spins or orbitals brings, so the crystal may be unstable against one.", "The crystal's relaxation moved far from the starting structure.", "Its volume ends 8% smaller than in the measured structure from which it began. The calculation leaves out thermal and zero-point expansion.", "The strongest bonds, judged by their lengths, form separate C₉H₁₅O₃N groups, and the shortest contact between those is H–N at 1.76 Å. Between atoms other than H it is O–N at 2.75 Å.", "No moments survive from a start with parallel spins.", "The band gap is indirect, from the zone-boundary point k = (0.5, 0.5, 0) to the zone-boundary point k = (0.5, 0, −0.5). The least direct gap lies at a point near k = (0.5, 0.38, −0.17). Here k is in the reciprocal axes of the conventional cell."]}, "run_times": {"relaxation_and_ground_state": ["The learned potential PET-MAD, first guess at the structure, which DFT may not use (56 atoms): 30 s on 4 vCPUs (Intel Xeon).", "r²SCAN+rVV10 single point, 2 runs (56 atoms, spin-polarised): 11 s (16 k-points) and 15 s (24 k-points) on 16 vCPUs (AMD EPYC).", "r²SCAN+rVV10 relaxation, 5 runs (56 atoms): from 15 s (24 k-points, 2 steps) to 44 s (16 k-points, 16 steps) on 16 vCPUs (AMD EPYC), summing to 2.1 min.", "r²SCAN+rVV10 single point with band energies, 2 runs (56 atoms, 24 k-points): 23 s (bands at 44 k-points) and 25 s (bands at 75 k-points) on 16 vCPUs (AMD EPYC).", "Together these used 55 vCPU-minutes."]}}